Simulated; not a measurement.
{"series": "A metal's adatom takes a ligand from the terrace and desorbs (the metal and its face: Mo on Mo(110); the element that it takes: Cl; the atoms of that element that it already has: 2; the atoms of that element on the cell's terrace: 4)", "what_changes": "its other ligands, which are O atoms", "about": "These values are gathered from the members' own records, and the series may have further members that aren't given here. A pair of members is compared in the methods that have both. The methods disagree on it if two put it in opposite orders, each by more than any stated margin, and it's otherwise too close to tell if one is within that margin. Signs are counted likewise. A percentage is null where the mean size is within the margin. Agreement between methods doesn't show that they're right.", "quantities": [{"quantity": "the reaction energy of the ligand's uptake, to the lowest adsorbed product found, in eV", "methods_and_checks": ["Plane-wave PAW DFT on slabs in the DFT code, with no zero-point terms. A learned potential proposed the structures, r²SCAN+rVV10 converged them, and any other method is a single point on those. This sort of step hasn't been checked against measurements. In a related check of 14 measured bonds of H, O, Cl and I atoms to metals, r²SCAN+rVV10 overbound by a mean 12% (28% in the four with a halogen), where RPBE erred by 5%. RPBE has no dispersion term, so can put a state that dispersion binds, as it does a large adsorbed molecule, far too high. The methods' agreement is therefore also counted without it."], "members": [{"member": "0", "note": "Its own record lists a doubt.", "r²SCAN+rVV10": 0.64, "rev-vdW-DF2": 0.69, "RPBE": 0.77}, {"member": "1", "note": "Its own record lists a doubt. One of its adsorbed product's ligands still sits in a hollow of the terrace.", "r²SCAN+rVV10": 0.35, "rev-vdW-DF2": 0.36}]}, {"quantity": "the desorption energy of the lowest adsorbed product found, in eV", "methods_and_checks": ["Plane-wave PAW DFT on slabs in the DFT code, with no zero-point terms. A learned potential proposed the structures, r²SCAN+rVV10 converged them, and any other method is a single point on those. This sort of step hasn't been checked against measurements. In a related check of 14 measured bonds of H, O, Cl and I atoms to metals, r²SCAN+rVV10 overbound by a mean 12% (28% in the four with a halogen), where RPBE erred by 5%. RPBE has no dispersion term, so can put a state that dispersion binds, as it does a large adsorbed molecule, far too high. The methods' agreement is therefore also counted without it."], "members": [{"member": "0", "note": "Its own record lists a doubt.", "r²SCAN+rVV10": 5.45, "rev-vdW-DF2": 5.41, "RPBE": 3.35}, {"member": "1", "note": "Its own record lists a doubt. One of its adsorbed product's ligands still sits in a hollow of the terrace.", "r²SCAN+rVV10": 5.78, "rev-vdW-DF2": 5.28, "RPBE": 2.97}], "agreement": {"margin": 0.03, "all methods but RPBE": {"on_each_member's_sign": {"agree": 2, "disagree": 0}, "on_each_pair's_order": {"agree": 0, "disagree": 1}}, "all methods": {"on_each_member's_sign": {"agree": 2, "disagree": 0}, "on_each_pair's_order": {"agree": 0, "disagree": 1}}, "rev-vdW-DF2 against r²SCAN+rVV10": {"on_each_member's_sign": {"agree": 2, "disagree": 0}, "on_each_pair's_order": {"agree": 0, "disagree": 1}, "mean_difference": -0.27, "mean_absolute_difference_as_percent_of_the_mean_size": 4.8, "mean_absolute_difference_in_changes_between_members_as_percent_of_their_mean_size": 139.4}, "RPBE against r²SCAN+rVV10": {"on_each_member's_sign": {"agree": 2, "disagree": 0}, "on_each_pair's_order": {"agree": 0, "disagree": 1}, "mean_difference": -2.46, "mean_absolute_difference_as_percent_of_the_mean_size": 43.7, "mean_absolute_difference_in_changes_between_members_as_percent_of_their_mean_size": 215.2}}}, {"quantity": "the reaction energy, to the product in the gas, in eV", "methods_and_checks": ["Plane-wave PAW DFT on slabs in the DFT code, with no zero-point terms. A learned potential proposed the structures, r²SCAN+rVV10 converged them, and any other method is a single point on those. This sort of step hasn't been checked against measurements. In a related check of 14 measured bonds of H, O, Cl and I atoms to metals, r²SCAN+rVV10 overbound by a mean 12% (28% in the four with a halogen), where RPBE erred by 5%. RPBE has no dispersion term, so can put a state that dispersion binds, as it does a large adsorbed molecule, far too high. The methods' agreement is therefore also counted without it."], "members": [{"member": "0", "note": "Its own record lists a doubt.", "r²SCAN+rVV10": 6.09, "rev-vdW-DF2": 6.1, "RPBE": 4.11}, {"member": "1", "note": "Its own record lists a doubt. One of its adsorbed product's ligands still sits in a hollow of the terrace.", "r²SCAN+rVV10": 6.13, "rev-vdW-DF2": 5.64, "RPBE": 3.39}], "agreement": {"margin": 0.03, "all methods but RPBE": {"on_each_member's_sign": {"agree": 2, "disagree": 0}, "on_each_pair's_order": {"agree": 0, "disagree": 1}}, "all methods": {"on_each_member's_sign": {"agree": 2, "disagree": 0}, "on_each_pair's_order": {"agree": 0, "disagree": 1}}, "rev-vdW-DF2 against r²SCAN+rVV10": {"on_each_member's_sign": {"agree": 2, "disagree": 0}, "on_each_pair's_order": {"agree": 0, "disagree": 1}, "mean_difference": -0.24, "mean_absolute_difference_as_percent_of_the_mean_size": 4.1, "mean_absolute_difference_in_changes_between_members_as_percent_of_their_mean_size": 1250.0}, "RPBE against r²SCAN+rVV10": {"on_each_member's_sign": {"agree": 2, "disagree": 0}, "on_each_pair's_order": {"agree": 0, "disagree": 1}, "mean_difference": -2.36, "mean_absolute_difference_as_percent_of_the_mean_size": 38.6, "mean_absolute_difference_in_changes_between_members_as_percent_of_their_mean_size": 1900.0}}}]}